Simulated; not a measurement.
{"formula": "La2Ru2I", "space_group": "P6_3/mmc", "property": "Mössbauer parameters", "of": {"nucleus": "99Ru"}, "method": {"name": "r²SCAN+rVV10", "program": "dft", "known_error": "In our tests its isomer shifts missed 11 measured ones by 0.06 mm/s on average, of a range of 1.9."}, "notes": ["The parameters are for atoms at rest. Velocities are for the γ ray of 89.4 keV. The coupling is eQVzz, for the excited level's tabulated quadrupole moment Q of +231 mb (Stone, IAEA, INDC(NDS)-0833, 2021).", "The hyperfine field rests on the calculated magnetic order, leaves out its orbital and dipolar parts, which can be as large, and isn't given as a value. In our tests on two oxides, with parallel spins, it was 0.9 and 2.9 times the measured one.", "The isomer shift is against Ru metal, from the density at the nucleus by a straight line that is fitted to the measured shifts of 11 sites. Four of those are complex ions, which we calculated in salts of our own choice. We haven't compared this nucleus's calculated couplings with measured ones.", "Spin–orbit coupling is left out, which can move the gradients at and beside I. In our tests it moved some heavy elements' by next to nothing, and Bi's in Bi₂Se₃ by over half.", "The gradients are those of the magnetic state, whose order, uneven filling of the orbitals or slight distortion can give a site a gradient or an asymmetry that the structure's symmetry forbids.", "The gradient at Ru depends on how its open d shell is filled, which spin–orbit coupling, left out here, can change. In our tests on four salts of Fe with nearly degenerate d orbitals, the splittings were mostly 1.6 to 3 times too large.", "The remaining notes are on the crystal's structure and ground state.", "The magnetic orders were compared without spin–orbit coupling, which is strong on Ru, and can change which is lowest.", "r²SCAN+rVV10 can give a metal moments that are too large, or that the real one lacks, and can choose the wrong order."], "caution": "The crystal's structure or ground state is in some doubt; see the notes after the results.", "values": {"sites": {"Ru": {"isomer_shift_mm_per_s": 0.33, "quadrupole_coupling_mm_per_s": 0.39, "Vzz_1e21_V_per_m2": 5.05, "asymmetry": 0, "Vzz_axis": "along c", "contact_hyperfine_field_T": null}}}, "structure": {"cell": {"a": 4.315, "c": 17.721}, "sites": [["La", "4e", 0, 0, 0.1063], ["Ru", "4f", "1/3", "2/3", 0.5059], ["I", "2c", "1/3", "2/3", 0.25]], "relaxed_in": "r²SCAN+rVV10", "starting_structure": "a calculated one from the Materials Project"}, "ground_state": {"method": "r²SCAN+rVV10", "program": "dft", "energy_above_hull_meV_per_atom": 1, "magnetic_order": "ferromagnetic", "kind_of_order_is_decided_in_this_method": false}, "notes_on_the_results": {"notes": ["At Ru the calculation gives a contact hyperfine field of −12.1 T, counted as positive along the crystal's net spin moment.", "By Löwdin's projections, Ru's d orbitals hold 7.30 electrons, and dxy + dx²−y² − (dxz + dyz)/2 − dz² is −0.14, with z along the axis of Vzz. These counts move charge from anions to cations, so they compare only between sites with like neighbours, and to about 0.03 electron. A positive imbalance makes Vzz more positive, but uneven p orbitals, which aren't counted, often outweigh it.", "The remaining notes are on the crystal's structure and ground state.", "The magnetic order is undecided, since the lowest states are too close to rank with confidence."]}, "run_times": {"this_property": ["r²SCAN+rVV10 single point with electric field gradients, 2 runs (10 atoms, spin-polarised): 67 s (900 k-points) and 89 s (1,805 k-points) on 16 vCPUs (Intel Xeon).", "r²SCAN+rVV10 single point (10 atoms, 432 k-points, spin-polarised): 52 s on 16 vCPUs (AMD EPYC).", "Together these used 55 vCPU-minutes."]}}